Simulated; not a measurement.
{"subject": "Segregation of Zn in place of Cu to the (112)[1-10] symmetric tilt boundary of CuAl2 (θ phase)", "series": ["Guests in place of Cu at the (112)[1-10] symmetric tilt boundary of CuAl2 (θ phase), in which the guest changes", "Zn in place of Cu at the grain boundaries of CuAl2 (θ phase), in which the boundary changes"], "method": "Plane-wave PAW r²SCAN, at a cutoff of 450 eV, with no spin–orbit coupling, zero-point energy or entropy. The periodic cell has 138 sites and one guest for every 0.83 nm² of the boundary, 9.8 Å from its images. Its size is fixed, and its second boundary, whose atoms are held, is 12.1 Å away. The learned potential PET-MAD proposed forms at the boundary from 61 starts. r²SCAN relaxed 9 of those forms, mostly the likeliest to be lowest. The perfect crystal, in a cell of 96 sites, was searched likewise. Throughout, the perfect crystal included, the guest replaces one Cu atom. It may prefer another sort of site, which isn't compared here. A guest beside a vacancy wasn't tried, and a large one may lie lower there. Relaxations ran to 0.015 eV/Å, looser than the program's default, on 6 k-points with a Gaussian smearing of 0.25 eV. Each energy is a single point on 31 k-points, at a smearing of 0.15 eV, with a search for lower electronic states, extrapolated to no smearing. In those the program solves a few k-points and interpolates to the rest, which isn't its default, and the search's trials take a coarser mesh. The other cells' meshes are about as dense. The other methods are such single points on r²SCAN's lowest structures, scaled to their own volume of CuAl2: PBEsol (360 eV, lengths × 1.0011) and RPBE (360 eV, lengths × 1.0199). Neighbours are an element's atoms up to 1.25 times as far as its nearest. A Bader charge is left out where the program warned that the basins are ill-defined. A segregation energy is a form's energy less that of the guest's lowest form in the perfect crystal, so a negative one means that the boundary binds it. Whether the guest would dissolve or precipitate isn't tested.", "known_errors": "In our tests on 6 cases in conducting compounds, twice the area moved the lowest segregation energy by 0.03 eV on average (3% of the mean size, and at most 0.05 eV), and the change in the work of separation by 0.02 eV on average (2% of the mean size, and at most 0.03 eV). Harder searches on other potentials found a form over 0.05 eV lower, in the bulk or at the boundary, in 1 of 20 random cases, and on the faces in 1 of 20. The wider cells were of NiAl, RuAl and TiN, the searches were in those, ZrN and TaN, and neither had a silicide or an antisite.", "lab_check": "Too few measurements could be compared to pass or fail our segregation energies in conducting compounds. Against the only one, a loosely measured free energy in NiAl, r²SCAN bound the guest too strongly, by 438% of the measured size.", "clean_boundary": {"method": "r²SCAN", "crystal": "θ phase", "disorientation_deg": 59.03, "energy_J_m2": 0.232, "excess_volume_A": 0.06, "work_of_separation_J_m2": 2.27, "roomiest_hole_radius_A": 2.33, "roomiest_hole_radius_in_the_bulk_A": 1.85, "repeat_in_coincidence_cells": 2, "found_by": "A search of 14,672 trials on interatomic potentials, ranked by the learned PET-MAD, varied the grains' slide, the boundary's number of atoms and its repeat, at the crystal's composition. r²SCAN relaxed the lowest candidates, and this is the lowest of those that ended soundly, or the simplest that ties with it."}, "in_the_perfect_crystal": [{"form": "in place of Cu", "r²SCAN": {"site_without_the_guest": {"neighbours": "2 Cu at a mean 2.40 Å and 8 Al at a mean 2.56 Å", "Voronoi_volume_A3": 12.1}, "guest_to_neighbours_A": {"Cu": [2.39, 2.39], "Al": [2.62, 2.62, 2.62, 2.62, 2.62, 2.62, 2.62, 2.62]}, "guest_Voronoi_volume_A3": 12.9, "largest_move_of_the_host_A": 0.07, "guest_Bader_charge_e": -1.51}}], "at_the_boundary": [{"form": "in place of Cu, on the plane", "such_places_per_nm2": 1.21, "r²SCAN": {"site_without_the_guest": {"neighbours": "7 Al at a mean 2.59 Å and 2 Cu at a mean 2.60 Å", "Voronoi_volume_A3": 13.8}, "guest_to_neighbours_A": {"Cu": [2.44, 2.68], "Al": [2.5, 2.59, 2.67, 2.7, 2.71, 2.78, 2.79]}, "guest_Voronoi_volume_A3": 14.7, "largest_move_of_the_host_A": 0.16, "guest_Bader_charge_e": -0.79, "segregation_energy_eV": -0.15}}, {"form": "in place of Cu, on the plane (the roomiest site)", "such_places_per_nm2": 1.21, "r²SCAN": {"site_without_the_guest": {"neighbours": "9 Al at a mean 2.68 Å and 2 Cu at a mean 2.70 Å", "Voronoi_volume_A3": 13.9}, "guest_to_neighbours_A": {"Cu": [2.46, 2.79], "Al": [2.48, 2.64, 2.66, 2.67, 2.75, 2.79, 2.87, 2.9, 2.96]}, "guest_Voronoi_volume_A3": 14.7, "largest_move_of_the_host_A": 0.13, "guest_Bader_charge_e": -0.86, "segregation_energy_eV": -0.12}}, {"form": "in place of Cu, 1.9 Å from the plane", "such_places_per_nm2": 1.21, "r²SCAN": {"site_without_the_guest": {"neighbours": "8 Al at a mean 2.58 Å and 2 Cu at a mean 2.70 Å", "Voronoi_volume_A3": 13.3}, "guest_to_neighbours_A": {"Cu": [2.51, 2.88], "Al": [2.54, 2.56, 2.59, 2.66, 2.68, 2.71, 2.71, 2.78, 3.17]}, "guest_Voronoi_volume_A3": 14.4, "largest_move_of_the_host_A": 0.19, "guest_Bader_charge_e": -1.37, "segregation_energy_eV": 0.01}}, {"form": "in place of Cu, 1.5 Å from the plane", "such_places_per_nm2": 1.21, "r²SCAN": {"site_without_the_guest": {"neighbours": "8 Al at a mean 2.59 Å and 2 Cu at a mean 2.62 Å", "Voronoi_volume_A3": 13.1}, "guest_to_neighbours_A": {"Al": [2.5, 2.52, 2.6, 2.63, 2.71, 2.73, 2.76, 2.81], "Cu": [2.51, 2.67]}, "guest_Voronoi_volume_A3": 13.9, "largest_move_of_the_host_A": 0.13, "segregation_energy_eV": 0.03}}, {"form": "in place of Cu, 1.9 Å from the plane", "such_places_per_nm2": 1.21, "r²SCAN": {"site_without_the_guest": {"neighbours": "9 Al at a mean 2.63 Å and 2 Cu at a mean 2.62 Å", "Voronoi_volume_A3": 13.0}, "guest_to_neighbours_A": {"Cu": [2.51, 2.7], "Al": [2.56, 2.58, 2.6, 2.6, 2.63, 2.66, 2.75, 2.82, 3.09]}, "guest_Voronoi_volume_A3": 13.9, "largest_move_of_the_host_A": 0.15, "segregation_energy_eV": 0.06}}, {"form": "in place of Cu, 0.2 Å from the plane", "such_places_per_nm2": 1.21, "r²SCAN": {"site_without_the_guest": {"neighbours": "7 Al at a mean 2.52 Å and 3 Cu at a mean 2.75 Å", "Voronoi_volume_A3": 13.1}, "guest_to_neighbours_A": {"Al": [2.42, 2.55, 2.61, 2.62, 2.67, 2.67, 2.71], "Cu": [2.46, 2.71]}, "guest_Voronoi_volume_A3": 14.3, "largest_move_of_the_host_A": 0.36, "segregation_energy_eV": 0.08}}, {"form": "in place of Cu, 1.6 Å from the plane (the tightest site)", "such_places_per_nm2": 1.21, "r²SCAN": {"site_without_the_guest": {"neighbours": "8 Al at a mean 2.55 Å and 2 Cu at a mean 2.48 Å", "Voronoi_volume_A3": 12.3}, "guest_to_neighbours_A": {"Cu": [2.45, 2.48], "Al": [2.5, 2.51, 2.6, 2.62, 2.64, 2.68, 2.71, 2.74]}, "guest_Voronoi_volume_A3": 13.2, "largest_move_of_the_host_A": 0.17, "segregation_energy_eV": 0.18}}], "lowest_form": {"segregation_energy_eV": {"r²SCAN": -0.15, "PBEsol": -0.13, "RPBE": -0.13}, "agreement": "The methods agree on the sign. In r²SCAN, PBEsol and RPBE the boundary binds the guest. They span 0.02 eV, or 13% of the largest."}, "cohesion": {"method": "The cell is parted at the weakest cut that was found for the clean boundary (others may be as weak) by 13 Å of vacuum, with a dipole correction, and relaxed. The change in the work of separation is the guest's energy on the faces less that in its lowest form at the boundary (Rice and Wang's measure), so a positive one strengthens it and a negative one embrittles it. This is ideal brittle parting, with no plasticity, and it matters only as far as the guest gathers there. r²SCAN relaxed 7 of the potential's forms on the faces.", "lab_check": "Too few measurements could be compared to pass or fail our changes to cohesion in conducting compounds. r²SCAN had the right sign for 0 of 2 guests that mechanical tests find to strengthen NiAl's boundaries, or for 2 of 2 with the guest left where the cut finds it. No other compound was checked.", "doubts": ["Some of these results are doubtful; see the notes after them."], "with_the_guest_in_its_lowest_form_on_or_just_under_either_face": {"form": "in place of Cu, 0.4 Å beneath the outermost plane of a face that ends in Al, though open to the vacuum", "r²SCAN": {"site_without_the_guest": {"neighbours": "5 Al at a mean 2.45 Å and 2 Cu at a mean 2.58 Å"}, "guest_to_neighbours_A": {"Al": [2.4, 2.49, 2.49, 2.7, 2.79], "Cu": [2.6, 2.61]}, "largest_move_of_the_host_A": 0.13, "guest_Bader_charge_e": -1.04, "change_in_work_function_eV": 0.0, "segregation_energy_eV": -0.5}, "change_in_work_of_separation_eV_per_guest": {"r²SCAN": -0.35, "PBEsol": -0.31, "RPBE": -0.29}, "at_this_coverage": {"r²SCAN": {"J_m2": -0.07, "percent_of_the_clean_work": -3.0}}, "agreement": "The methods agree on the sign. In r²SCAN, PBEsol and RPBE it lowers the work of separation of the boundary. They span 0.06 eV, or 17% of the largest."}, "with_the_guest_left_where_that_cut_finds_it": {"form": "in place of Cu, 0.3 Å beneath the outermost plane of a face that ends in Al, though open to the vacuum", "r²SCAN": {"site_without_the_guest": {"neighbours": "6 Al at a mean 2.53 Å and 2 Cu at a mean 2.64 Å"}, "guest_to_neighbours_A": {"Al": [2.43, 2.56, 2.57, 2.63, 2.66], "Cu": [2.72, 2.73]}, "largest_move_of_the_host_A": 0.18, "change_in_work_function_eV": -0.04, "segregation_energy_eV": -0.38}, "change_in_work_of_separation_eV_per_guest": {"r²SCAN": -0.24, "PBEsol": -0.21, "RPBE": -0.22}, "at_this_coverage": {"r²SCAN": {"J_m2": -0.05, "percent_of_the_clean_work": -2.0}}, "agreement": "The methods agree on the sign. In r²SCAN, PBEsol and RPBE it lowers the work of this parting, which isn't the easiest. They span 0.03 eV, or 12% of the largest."}, "notes_on_the_results": {"doubts": ["So its faces are metastable, and the value of a guest that disturbs them is unsure by up to about 0.7 eV."]}}, "structure": {"about": "The lowest form at the boundary, relaxed in r²SCAN, in Å, from the guest outwards. The boundary is normal to z.", "cell": [[8.487, 4.875, 0.0], [0.0, 9.75, 0.0], [0.0, 0.0, 24.134]], "atoms": "Zn 0.00 0.00 0.00; Cu -0.92 -1.52 1.68; Al 0.50 0.89 -2.28; Al 2.57 -0.22 -0.20; Al -0.96 -2.41 -0.62; Cu 1.21 -1.57 -1.80; Al 1.29 2.11 1.07; Al -1.64 0.93 1.95; Al 1.25 -0.33 2.46; Al -0.85 2.58 -0.66; Al -2.33 0.69 -1.96; Al 1.32 -2.71 0.91; Al -3.06 -0.83 0.32; Cu -3.11 1.86 0.22; Cu -0.92 3.31 1.68; Al -0.82 -1.74 -3.40; Cu 1.24 3.25 -1.86; Cu -2.96 -1.76 -1.92; Cu -0.89 -0.38 3.87; Cu 3.48 -1.58 1.59; Al 3.45 2.15 -1.00; Cu 1.30 -0.48 -4.10; Al 3.40 -0.29 -2.75; Al -0.10 2.11 3.86; Al 3.35 -2.85 -1.35; Al 0.58 -4.00 -2.19; Al -1.60 -3.88 1.89; Al -3.02 -1.60 3.11; Al 4.14 0.98 1.83; Al -0.83 3.13 -3.44; Al -0.10 -2.76 3.86; Cu -0.11 -4.78 0.00; Al -0.83 0.78 -4.77; Cu 3.38 3.31 1.60; Cu -2.95 -0.50 -4.04; Al 2.56 2.07 3.80; Al 2.11 2.01 -4.14; Cu 3.37 -0.39 3.79; Al -2.25 -4.18 -2.07; Al 2.38 4.66 -0.18; Al 1.19 4.63 2.43; Al 2.56 -2.78 3.82; Al 1.23 -0.45 5.26; Al 2.09 -2.86 -4.12; Al -3.03 0.91 4.51; Al -3.74 1.95 -4.06; Cu -0.90 0.83 5.94; Cu 1.30 4.39 -4.10; Al -2.93 -5.44 0.27; Al 3.40 4.44 -2.72; Al -3.72 -2.91 -4.07; Al -0.83 -4.08 -4.74; Al -1.68 -1.61 5.93; Cu 1.29 0.72 -6.20; Al 0.52 -1.71 -6.18; Al 3.41 -0.55 -5.53; Cu -0.90 -5.23 3.85; Al -3.02 -3.95 4.50; Al -2.18 -1.74 -6.14; Cu 3.32 4.47 3.83; Cu 3.34 0.80 5.88; Cu -2.95 0.69 -6.14; Al 0.53 3.16 -6.19; Al -1.67 3.27 5.93; Al 1.21 4.42 5.26; Al 1.22 2.08 6.55; Al 3.96 5.75 1.87; Al -2.18 3.13 -6.15; Al 1.22 -2.80 6.56; Cu -0.90 -4.04 5.94; Al 4.11 -1.63 5.90; Cu -2.96 -5.39 -4.08; Cu -2.99 -6.58 -1.92; Al -0.83 0.62 -7.59; Al 3.41 4.32 -5.52; Al -3.00 -6.51 3.14; Al 3.41 1.98 -6.83; Al 4.11 3.24 5.90; Al -3.02 0.74 7.34; Cu -2.95 -4.17 -6.15; Al -0.12 -0.43 8.02; Al 3.43 -2.90 -6.82; Cu -0.90 2.04 8.02; Al 2.54 -0.49 7.96; Cu 1.29 5.60 -6.18; Al 2.08 -0.54 -8.27; Cu -0.90 -2.85 8.03; Cu 1.28 1.92 -8.30; Al -0.82 -4.25 -7.58; Cu 3.34 5.68 5.90; Cu 1.32 -2.94 -8.24; Cu 3.33 2.00 7.98; Al -3.03 -4.13 7.32; Cu -2.94 1.89 -8.23; Al -3.75 -0.58 -8.22; Cu 3.33 -2.87 7.98; Al -0.82 -1.74 -8.97; Al -0.13 4.45 8.03; Cu -2.95 -2.97 -8.21; Al -3.04 -1.61 8.65; Al 2.53 4.38 7.95; Al -0.85 3.18 -8.95; Al 2.08 4.31 -8.26; Al 1.22 1.83 9.34; Al 1.23 -2.94 9.36; Al -1.62 0.81 10.04; Al 0.52 0.56 -10.25; Cu -0.89 -1.60 10.14; Al 3.40 1.87 -9.64; Al -2.23 0.54 -10.19; Al -3.73 -5.46 -8.22; Cu -0.89 3.24 10.15; Cu 1.27 -1.77 -10.48; Al 4.08 0.67 9.88; Cu 3.39 -1.74 10.20; Cu -2.93 -1.80 -10.39; Al -1.56 -4.02 10.13; Cu 1.16 3.13 -10.50; Al 0.66 -4.21 -10.19; Al 1.18 -0.62 11.05; Al -3.03 -6.47 8.65; Cu -2.93 3.07 -10.40; Cu 3.39 3.11 10.25; Al -2.33 -4.25 -10.21; Al 3.36 -0.56 -10.98; Al 1.27 4.36 10.77; Al -2.93 -1.07 11.42; Al 4.05 5.51 9.87; Al -0.91 2.10 -11.81; Al -0.79 -2.51 -11.74; Al 2.09 1.74 11.87; Al 3.45 6.64 -9.65; Al 3.34 4.24 -11.17; Al 2.29 -3.13 11.90; Cu -3.68 1.41 12.03; Cu -0.77 -5.21 -11.83; Cu -3.96 -3.37 -12.01; Al -3.03 -5.89 11.42"}, "run_times": ["relaxations with the learned potential PET-MAD, which propose the guest's sites, 3 runs (96 to 138 atoms): 88 to 261 s each on 16 vCPUs (AMD EPYC).", "r²SCAN relaxation, 23 runs (96 to 138 atoms): 84 to 761 s each on 8 vCPUs (AMD EPYC, AMD EPYC 9755, Intel Xeon).", "r²SCAN single point, with a search for lower electronic states, in the DFT code, 2 runs (96 atoms): 310 to 375 s each on 8 vCPUs (AMD EPYC).", "PBEsol stresses of the perfect crystal, for its lattice, in the DFT code (6 atoms): 51 s on 16 vCPUs (AMD EPYC).", "PBEsol single point, with a search for lower electronic states, in the DFT code, 2 runs (96 atoms): 158 to 205 s each on 8 vCPUs (AMD EPYC).", "RPBE stresses of the perfect crystal, for its lattice, in the DFT code (6 atoms): 49 s on 16 vCPUs (AMD EPYC).", "RPBE single point, with a search for lower electronic states, in the DFT code, 2 runs (96 atoms): 138 to 166 s each on 8 vCPUs (AMD EPYC, Intel Xeon).", "r²SCAN single point, with a search for lower electronic states, in the DFT code (138 atoms): 32 s on one H100.", "r²SCAN single point, with a search for lower electronic states, in the DFT code, 10 runs (138 atoms): 381 to 1,379 s each on 16 vCPUs (AMD EPYC, AMD EPYC 9755, Intel Xeon).", "PBEsol single point, with a search for lower electronic states, in the DFT code, 3 runs (138 atoms): 218 to 462 s each on 16 vCPUs (AMD EPYC, Intel Xeon).", "PBEsol single point, with a search for lower electronic states, in the DFT code (138 atoms): 16 s on one H100.", "RPBE single point, with a search for lower electronic states, in the DFT code, 3 runs (138 atoms): 156 to 364 s each on 16 vCPUs (AMD EPYC, Intel Xeon).", "RPBE single point, with a search for lower electronic states, in the DFT code (138 atoms): 16 s on one H200.", "r²SCAN single point, with a search for lower electronic states, in the DFT code (138 atoms): 51 s on one H200.", "PBEsol single point, with a search for lower electronic states, in the DFT code (138 atoms): 28 s on one H200.", "RPBE single point, with a search for lower electronic states, in the DFT code (138 atoms): 23 s on one H100."]}